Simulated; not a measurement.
{"formula": "SrCaCu3", "space_group": "Cmcm", "property": "relaxed structure and formation energy", "method": {"name": "r²SCAN", "program": "dft", "known_error": "On alloys and other crystals with few anions or none in our tests, it missed measured formation enthalpies by 0.05 eV per atom and volumes by 1.5% on average. Its competing phases and elements may have used any of our builds. Put on one zero, their energies agreed within 0.13 meV per atom in nine of ten, but about one magnetic run in fifty ended in another state."}, "notes": ["A learned potential took the relaxation's first steps, and DFT finished it. No distortion of lower symmetry was looked for, except any that an order of spins or orbitals brings, so the crystal may be unstable against one.", "The hull is built from a list of measured and predicted phases of these elements, in the same method. Most of those were relaxed by a learned potential and then loosely by DFT, which in a few left the potential's cell as it was.", "In our tests the cohesive energies of 22 transition metals missed by 0.4 eV per atom on average, and a compound carries its elements' errors in proportion.", "The states at the Fermi level are averaged over about 0.1 eV.", "A label such as Cu1 counts that element's sites, in the structure's order.", "The formation energy is relative to fcc Sr (ferromagnetic in r²SCAN, unlike the real metal; the moments lower that metal by about 8 meV per Sr atom), fcc Ca and fcc Cu.", "Our list of phases has no other structure of this formula, so none was compared."], "values": {"formation_energy_eV_per_atom": -0.057, "energy_above_hull_meV_per_atom": 40, "cohesive_energy_eV_per_atom": 3.17, "band_gap_eV": 0.0, "states_at_fermi_level_per_eV_per_atom": 0.44, "unenhanced_sommerfeld_coefficient_mJ_per_K2_per_mol_of_atoms": 1.04, "density_g_per_cm3": 4.67, "volume_Å3_per_atom": 22.66, "magnetic_order": "none", "dimensions_of_bonding": 3, "is_polar": false, "nearest_neighbours_Å": {"Cu–Cu": 2.44, "Ca–Cu": 2.98, "Sr–Cu": 3.22}, "neighbours": {"Sr": "12 Cu (4 at 3.22, 6 at 3.24 and 2 at 3.28 Å)", "Ca": "7 Cu (2 at 2.98, 4 at 3.11 and 1 at 3.20 Å) and 4 Ca at 3.79 Å", "Cu1": "3 Cu (2 at 2.44 and 1 at 2.46 Å), 2 Ca at 2.98 Å and 4 Sr at 3.24 Å", "Cu2": "3 Cu (2 at 2.45 and 1 at 2.46 Å) and 6 Sr (4 at 3.22 and 2 at 3.24 Å)", "Cu3": "2 Cu at 2.44 Å (119° apart), 5 Ca (4 at 3.11 and 1 at 3.20 Å) and 2 Sr at 3.28 Å"}, "shortest_distances_of_other_pairs_Å": {"Sr–Ca": 3.96}, "lowest_mixture_of_other_formulas": [{"formula": "SrCu", "space_group": "P6_3/mmc", "share_of_atoms": 0.4, "formation_energy_eV_per_atom": -0.076, "structure_is_from": "the Materials Project"}, {"formula": "CaCu5", "space_group": "P6/mmm", "share_of_atoms": 0.3, "formation_energy_eV_per_atom": -0.115, "structure_is_from": "the Materials Project"}, {"formula": "CaCu", "space_group": "P2_1/m", "share_of_atoms": 0.3, "formation_energy_eV_per_atom": -0.108, "structure_is_from": "the Materials Project"}], "energy_above_that_mixture_meV_per_atom": 40}, "structure": {"cell": {"a": 4.237, "b": 25.415, "c": 4.209}, "sites": [["Sr", "4c", 0, 0.0718, 0.25], ["Ca", "4c", 0, 0.796, 0.25], ["Cu", "4c", 0, 0.3784, 0.25], ["Cu", "4c", 0, 0.4752, 0.25], ["Cu", "4c", 0, 0.6702, 0.25]], "relaxed_in": "r²SCAN", "before_relaxation": {"source": "a calculated one from the Alexandria database", "space_group": "Cmcm", "cell": {"a": 4.225, "b": 25.739, "c": 4.253}, "sites": [["Sr", "4c", 0, 0.0724, 0.25], ["Ca", "4c", 0, 0.7956, 0.25], ["Cu", "4c", 0, 0.3782, 0.25], ["Cu", "4c", 0, 0.4752, 0.25], ["Cu", "4c", 0, 0.6717, 0.25]]}}, "notes_on_the_results": {"notes": ["The relaxed crystal is itself among the listed phases, one from Alexandria.", "No lower state came from starting with parallel spins."]}, "run_times": {"relaxation_and_ground_state": ["The learned potential PET-MAD, first guess at the structure, which DFT may not use (10 atoms): 13 s on 4 vCPUs (Intel Xeon).", "r²SCAN single point, 2 runs (10 atoms): 13 s (243 k-points, light settings) and 22 s (42 k-points, spin-polarised) on 4 vCPUs (AMD EPYC).", "r²SCAN single point, 3 runs (10 atoms): from 11 s (480 k-points) to 12 s (243 k-points, spin-polarised, light settings) on 16 vCPUs (AMD EPYC), summing to 34 s.", "r²SCAN relaxation, 2 runs (10 atoms): 7 s (243 k-points, 5 steps) and 18 s (480 k-points, 4 steps) on 16 vCPUs (AMD EPYC).", "r²SCAN single point with band energies (10 atoms, 196 k-points, bands at 179 k-points): 17 s on 16 vCPUs (AMD EPYC).", "Together these used 23 vCPU-minutes."]}}